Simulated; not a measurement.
{"formula": "RbVF4", "space_group": "Cmmm", "property": "relaxed structure and formation energy", "method": {"name": "r²SCAN+U (U = 1 eV on V)", "program": "dft", "known_error": "On oxides and halides with a U in our tests, it missed measured formation enthalpies by 0.03 eV per atom and volumes by 1% on average. Its competing phases and elements may have used any of our builds. Put on one zero, their energies agreed within 0.13 meV per atom in nine of ten, but about one magnetic run in fifty ended in another state."}, "notes": ["The hull is built from a list of measured and predicted phases of these elements, in the same method. Most of those were relaxed by a learned potential and then loosely by DFT, which in a few left the potential's cell as it was.", "The energies of the metals with a U, and of O₂, F₂ and Cl₂, each have a shift that is fitted to measured formation enthalpies.", "In our tests on fluorides of Cr and Co, the method favoured the metal's higher valence by about 0.2 eV per metal atom, which bears on the energy above the hull.", "A label such as F1 counts that element's sites, in the structure's order.", "The formation energy is relative to bcc Rb, V's fitted energy and F₂'s fitted energy.", "Its gap is called direct or indirect in the zone of the magnetic cell, which is twice as large as the crystal's primitive cell and folds its bands.", "In our tests on five chlorides and bromides, the gap in r²SCAN with a U was up to 1.5 eV too narrow. We have tested no fluoride, whose gap may be several eV too narrow.", "r²SCAN+U can choose the wrong magnetic order, or give one to a crystal that really has none.", "With a U, an order of the d orbitals can distort a crystal far more than it really does."], "caution": "Some of these results are doubtful; see the notes after them.", "structure": {"cell": {"a": 5.5, "b": 5.529, "c": 6.426}, "sites": [["Rb", "2a", 0, 0, 0], ["V", "2c", 0.5, 0, 0.5], ["F", "4f", 0.25, 0.25, 0.5], ["F", "4l", 0, 0.5, 0.2054]], "relaxed_in": "r²SCAN+U (U = 1 eV on V)", "before_relaxation": {"source": "a calculated one from the Materials Cloud three-dimensional crystals database, as copied in the data set Massive Atomic Diversity", "space_group": "P4/mmm", "cell": {"a": 3.841, "c": 6.479}, "sites": [["Rb", "1a", 0, 0, 0], ["V", "1d", 0.5, 0.5, 0.5], ["F", "2e", 0, 0.5, 0.5], ["F", "2h", 0.5, 0.5, 0.2062]]}}, "values": {"formation_energy_eV_per_atom": -3.186, "energy_above_hull_meV_per_atom": 28, "band_gap_eV": 1.72, "gap_is_direct": false, "least_direct_gap_eV": 1.75, "density_g_per_cm3": 3.61, "volume_Å3_per_atom": 16.28, "magnetic_order": "antiferromagnetic", "kind_of_order_is_decided_in_this_method": true, "net_moment_μB_per_formula_unit": 0.0, "dimensions_of_bonding": 3, "is_polar": false, "nearest_neighbours_Å": {"V–F": 1.89, "Rb–F": 3.05}, "neighbours": {"Rb": "8 F (4 at 3.05 and 4 at 3.06 Å) [distorted RbF₈ cube]", "V": "6 F (2 at 1.89 and 4 at 1.95 Å) [VF₆ octahedron]", "F1": "2 V at 1.95 Å (180° apart)", "F2": "1 V at 1.89 Å and 4 Rb (2 at 3.05 and 2 at 3.06 Å)"}, "shortest_distances_of_other_pairs_Å": {"Rb–Rb": 3.9, "V–V": 3.9}, "lowest_mixture_of_other_formulas": [{"formula": "RbV2F7", "space_group": "C2/c", "share_of_atoms": 0.556, "formation_energy_eV_per_atom": -3.204, "structure_is_by_analogy": true}, {"formula": "Rb2VF5", "space_group": "P4/mmm", "share_of_atoms": 0.444, "formation_energy_eV_per_atom": -3.19, "structure_is_by_analogy": true}], "energy_above_that_mixture_meV_per_atom": 12}, "notes_on_the_results": {"notes": ["A learned potential took the relaxation's first steps, and DFT finished it. Its relaxation looked for no distortion of lower symmetry, except any that an order of spins or orbitals brings. A separate calculation of its harmonic phonons, in the same method, gave an imaginary mode. That may mean that the crystal would distort at 0 K, but in a metal or a magnet it can also be only an error of that calculation. These values are for the structure as given.", "The crystal's structure is within 0.1 Å of space group P4/mmm.", "The crystal's relaxation began in space group P4/mmm with 6 atoms in the primitive cell, and didn't keep that symmetry.", "Through its 6 F, V shares corners with 4 V (V–F–V 180°). That count leaves out Rb.", "The crystal lies 28 meV per atom above another structure of this formula, one built by analogy with a form of RbMnF₄, in space group Pbcm. That structure has a formation energy of −3.214 eV per atom and 15.3 Å³ per atom, and is listed with 24 atoms in its primitive cell. On its own mesh of k-points, that structure's gap is 1.8 eV in r²SCAN+U (a full calculation may find another magnetic order, and a gap that differs by about 1 eV).", "Occupations of the d shells' natural orbitals, out of 1 for each spin, with U = 1 eV on V: V, majority 0.99 × 2, 0.22, 0.17, 0.12 and minority 0.19, 0.15, 0.10, 0.08, 0.07.", "The electrons with a U may settle in several states, and this is the lowest that a search found in this cell. The orbitals with a U have less symmetry than the starting structure, and the atoms were free to follow."]}, "run_times": {"relaxation_and_ground_state": ["r²SCAN+U single point (6 atoms, 96 k-points, spin-polarised): 10 s on 4 vCPUs (AMD EPYC).", "r²SCAN+U search for the lowest filling of the orbitals, 3 runs (spin-polarised, light settings): from 6 s (12 atoms, 16 k-points) to 39 s (6 atoms, 32 k-points) on 4 vCPUs (AMD EPYC), summing to 82 s.", "r²SCAN+U single point, 21 runs: from 6 s (6 atoms, 96 k-points, light settings) to 16 s (24 atoms, 24 k-points, spin-polarised, light settings) on 4 vCPUs (AMD EPYC), summing to 3.3 min.", "r²SCAN+U relaxation, 3 runs (6 atoms, 96 k-points, spin-polarised): from 11 s (2 steps) to 17 s (6 steps) on 4 vCPUs (AMD EPYC), summing to 42 s.", "r²SCAN+U relaxation, 3 runs (spin-polarised): from 7 s (6 atoms, 392 k-points, 2 steps) to 10 s (12 atoms, 200 k-points, 4 steps) on 16 vCPUs (AMD EPYC), summing to 24 s.", "r²SCAN+U single point with band energies, 2 runs (12 atoms, 200 k-points, spin-polarised): 6 s (bands at 19 k-points) and 9 s (bands at 55 k-points) on 16 vCPUs (AMD EPYC).", "Together these used 33 vCPU-minutes."]}}